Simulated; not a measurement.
{"formula": "GeSe", "space_group": "Pnma", "property": "a dopant's or impurity's charge states, levels and formation energy", "of": {"defect": "interstitial As"}, "series": ["Guests between the atoms in GeSe (Pnma)", "As between the atoms in different crystals"], "results": {"r²SCAN+rVV10": {"method": {"name": "r²SCAN+rVV10 supercell at one k-point, searched from several starting structures in PBEsol, corrected for its size, and set against HSE06's band edges", "program": "VASP 6.6.1 for the supercells and the alignment of the band edges, and our DFT code for the host's permittivities, gap in HSE06 and competing phases, with our own scripts for the search, the relaxations and the size correction", "known_error": "As it's run here, against 10 measured levels of interstitials (all in Si or Ge), this method was 0.08 eV off on average, or 7% of the gap (18% at worst), where guessing mid-gap is 27% off. Any that it didn't find in the gap (2) count as at its edge. That passed our mark. The tests of the method as it's run here weren't blind: the calculation, and our rules for which values count, were refined after results on those cases had been seen, though nothing was fitted to them. Formation energies were checked only for 8 interstitial 3d metals in Si, and were 0.43 eV (16%) from measured ones on average, and mostly too low.", "formation_energies": "They are VASP's, and aren't shifted to our DFT code's, since no repeat in that code gave one. Only one of the host's elements is set by our DFT code's formation energy of the host. VASP's PAW files here are lighter, and on 247 binary compounds such files' formation energies differed from our DFT code's by 2% on average, but by up to 0.6 eV an ion in oxides."}, "values": {"stable_charges": null, "transition_levels": null, "formation_energy_with_fermi_level_at_valence_band_top_eV": null, "formation_energy_with_fermi_level_in_mid_gap_eV": null}}, "HSE06": {"method": {"name": "HSE06 supercell at one k-point, with the atoms relaxed from where r²SCAN+rVV10 left them after a search in PBEsol, and corrected for its size", "program": "Our DFT code, after the semilocal runs in VASP 6.6.1, with our own scripts for the search, the relaxations and the size correction", "known_error": "As it's run here, against 9 measured levels of interstitials (all in Si or Ge), this method was 0.13 eV off on average, or 12% of the gap (28% at worst), where guessing mid-gap is 26% off. Any that it didn't find in the gap (2) count as at its edge. That missed our pass mark, since it lacked over a fifth of the levels. It gave no value for 1 more. The tests of the method as it's run here weren't blind: the calculation, and our rules for which values count, were refined after results on those cases had been seen, though nothing was fitted to them."}, "values": {"stable_charges": null, "transition_levels": null}}, "DD-RSH-CAM": {"method": {"name": "DD-RSH-CAM supercell at one k-point, with the atoms relaxed from where r²SCAN+rVV10 left them after a search in PBEsol, and corrected for its size", "program": "Our DFT code, after the semilocal runs in VASP 6.6.1, with our own scripts for the search, the relaxations and the size correction", "known_error": "As it's run here, against 9 measured levels of interstitials (all in Si or Ge), this method was 0.23 eV off on average, or 20% of the gap (54% at worst), and mostly too high, where guessing mid-gap is 26% off. Any that it didn't find in the gap (2) count as at its edge. That missed our pass mark, since it lacked over a fifth of the levels. It gave no value for 1 more. The tests of the method as it's run here weren't blind: the calculation, and our rules for which values count, were refined after results on those cases had been seen, though nothing was fitted to them."}, "values": {"stable_charges": null, "transition_levels": null}}}, "explaining_quantities": {"about": "These are for the first supercell, and the charges that came out stable, except those whose energy is only an estimate. Each functional relaxes from the last one's structure, and stops once it's predicted to gain under 8 meV more (16 in r²SCAN, after its first step), so distances may be a few hundredths of an Å off its own minimum, or still the last one's. One k-point can split bonds that should be equal, by as much as 6% for a soft centre in a narrow gap, and so a splitting of that size doesn't show a real distortion. A guest's move off its site may be false too. Orbitals are Kohn–Sham ones at the supercell's one k-point, which misses the band edges, and count from that functional's own valence-band top with no correction for the cell's charge, so they aren't transition levels. The nearest atoms needn't all be bonded.", "host_band_edges_on_r²SCAN+rVV10's_structure_with_the_mean_potentials_aligned": {"r²SCAN+rVV10": {"valence_band_top_eV": 0.0, "conduction_band_bottom_eV": 1.02}, "HSE06": {"valence_band_top_eV": -0.15, "conduction_band_bottom_eV": 1.21}}, "r²SCAN+rVV10": {"moments_and_shares": "within VASP's atomic spheres", "by_charge": {"+1": {"is_settled": false, "nearest_atoms_Å": {"Ge": [2.57], "Se": [2.81]}, "largest_move_of_a_host_atom_Å": 1.12, "the_cell's_moment_μB": 0, "highest_filled_orbital": {"eV": -0.08, "percent_on_the_guest": 7}, "lowest_empty_orbital": {"eV": 1.14, "percent_on_the_guest": 14}}, "-1": {"is_settled": false, "nearest_atoms_Å": {"Ge": [2.53, 2.59]}, "largest_move_of_a_host_atom_Å": 1.34, "the_cell's_moment_μB": 0, "highest_filled_orbital": {"eV": 0.07, "percent_on_the_guest": 6}, "lowest_empty_orbital": {"eV": 1.37, "percent_on_the_guest": 0}}}}, "HSE06": {"moments_and_shares": "Hirshfeld's and Voronoi's, in our DFT code", "by_charge": {"+1": {"is_settled": false, "nearest_atoms_Å": {"Se": [2.83], "Ge": [2.48, 2.6]}, "largest_move_of_a_host_atom_Å": 1.12, "the_cell's_moment_μB": 0, "highest_filled_orbital": {"eV": -0.08, "percent_on_the_guest": 9}, "lowest_empty_orbital": {"eV": 1.54, "percent_on_the_guest": 10}}, "-1": {"is_settled": false, "nearest_atoms_Å": {"Ge": [2.51, 2.52, 2.58]}, "largest_move_of_a_host_atom_Å": 1.35, "the_cell's_moment_μB": 0, "highest_filled_orbital": {"eV": 0.08, "percent_on_the_guest": 7}, "lowest_empty_orbital": {"eV": 1.75, "percent_on_the_guest": 0}}}}, "DD-RSH-CAM": {"moments_and_shares": "Hirshfeld's and Voronoi's, in our DFT code", "by_charge": {"+1": {"is_settled": false, "nearest_atoms_Å": {"Se": [2.82], "Ge": [2.6]}, "largest_move_of_a_host_atom_Å": 1.13, "the_cell's_moment_μB": 0, "highest_filled_orbital": {"eV": -0.08, "percent_on_the_guest": 8}, "lowest_empty_orbital": {"eV": 1.51, "percent_on_the_guest": 11}}, "-1": {"is_settled": false, "nearest_atoms_Å": {"Ge": [2.52, 2.54, 2.59]}, "largest_move_of_a_host_atom_Å": 1.35, "the_cell's_moment_μB": 0, "highest_filled_orbital": {"eV": 0.1, "percent_on_the_guest": 7}, "lowest_empty_orbital": {"eV": 1.69, "percent_on_the_guest": 0}}}}}, "structure": {"host": {"relaxed_in": "r²SCAN+rVV10", "relaxed_by": "our DFT code", "cell": {"a": 10.967, "b": 3.797, "c": 4.549}, "sites": [["Ge", "4c", 0.1245, 0.25, 0.1161], ["Se", "4c", 0.3517, 0.25, 0.9891]], "starting_structure": "a measured one from the Crystallography Open Database"}, "defect_in_r²SCAN+rVV10": {"supercell_vectors_Å": [[0.0, -3.797, -9.098], [0.0, -11.391, 0.0], [-10.967, 0.0, -4.549]], "the_16_nearest_atoms_from_the_guest_by_charge_Å": {"+1, not settled": [["Ge", 1.74, 0.48, -1.71], ["Se", 1.69, -1.2, 1.38], ["Ge", -1.22, -2.13, -0.77], ["Se", -2.09, 0.94, 1.63], ["Ge", -1.52, 2.71, -0.06], ["Se", 1.62, 2.53, 1.52], ["Ge", 1.42, 0.64, 3.21], ["Se", -1.63, 0.79, -3.23], ["Ge", 1.53, -3.14, -1.43], ["Se", -1.71, -3.05, 1.61], ["Se", -3.57, -1.17, -0.94], ["Se", 1.99, -1.36, -3.24], ["Se", 3.93, 0.71, -0.74], ["Se", 1.62, 2.5, -3.07], ["Ge", -1.46, -1.11, 4.09], ["Ge", 0.91, -3.21, 3.01]], "-1, not settled": [["Se", 1.59, 0.03, 1.66], ["Ge", 0.89, -1.95, -1.27], ["Ge", -2.15, -0.05, 1.34], ["Ge", 0.84, 1.94, -1.49], ["Se", -1.64, 1.99, -1.85], ["Se", -1.53, -2.05, -1.91], ["Se", -1.34, 1.87, 2.87], ["Se", -1.35, -1.94, 2.83], ["Se", 0.72, 0.06, -3.73], ["Se", 0.71, 3.73, 0.48], ["Se", 0.73, -3.8, 0.53], ["Ge", -1.78, 0.0, -3.5], ["Ge", 1.14, -1.92, 3.34], ["Ge", 1.13, 1.87, 3.44], ["Ge", -1.68, 3.79, 1.22], ["Ge", -1.68, -3.86, 1.18]]}}}, "notes": {"on all the methods": ["Charges from +1 to −3 were calculated, in a supercell of 48 atoms whose images lie 9.9 Å apart. There, at one mean-value k-point, away from Γ, VASP relaxed 27 defect structures with PBEsol, and then, with r²SCAN+rVV10, the best at each charge that the defect held. A relaxation stops, often at its first step in the second functional, once it is predicted to gain under 4 meV more in the first or 8 meV in the second (16 after its first step), and that gain is counted. One that runs out of steps may have up to 50 meV left. The size correction (after Kumagai and Oba) uses a static permittivity of 17 to 22 by axis.", "At a charge of +1, 0, −1 and −3 at least one starting structure didn't settle, or moved atoms too far out for this cell, and is left out.", "Only its likeliest places were calculated, so a lower one may have been missed.", "A guest that takes a host atom's site, and leaves that atom between the others, can count as this defect too, but the search often misses such forms. The values aren't compared with those of the two as separate defects, which may cost less.", "Only the nearest neighbours are listed, so longer bonds may be left out.", "Every value leaves out spin–orbit coupling, which in r²SCAN+rVV10 narrows the host's gap by 0.02 eV (2%).", "The host was relaxed with its symmetry kept. On a coarser k-mesh that both codes took, VASP's gap with the supercell's PAW files differs from our DFT code's in HSE06 by −0.004 eV (−0.3%), and in DD-RSH-CAM by +0.037 eV (+2.8%).", "DD-RSH-CAM's share of exact exchange comes from the electronic permittivity in r²SCAN, and wasn't made self-consistent. Fitted to the screening in the random-phase approximation on r²SCAN's bands, its inverse range is 1.23 Å⁻¹.", "The search can miss a lower structure. In the quickest 59 settled defects of a random sample, twelve further random starting structures at each charge that they held lowered the least energy at some Fermi level by over 0.1 eV in 8, in r²SCAN's first supercell, and by up to 1.3 eV (26% of that gap). This record's search had no such random structures.", "These energies are the first supercell's alone, at one k-point. ", "To scale any error here, 0.1 eV is 7.4% of this crystal's gap in HSE06. The tests and other runs of ours that the methods' notes cite mostly used earlier builds of the programs."], "on r²SCAN+rVV10": ["The band edges are HSE06's, by our DFT code, 1.4 eV apart, with the top placed by VASP. Aligned by the mean electrostatic potential, HSE06's valence-band top lies 0.15 eV below r²SCAN+rVV10's, and its conduction-band bottom 0.19 eV above r²SCAN+rVV10's, whose gap is 1.02 eV with the supercell's settings. Unless it is said below, a deep level stays put while those edges move, so its depth changes by that edge's shift.", "The defect's levels aren't settled, since at a charge of −3 a rearrangement reached the far half of the cell. Started from the same rearrangement, the perfect supercell gains nothing that matters in PBEsol, so the rearrangement is the defect's own, and reaches too far for this cell.", "The study goes on without counting those runs of the defect, so none of the numbers below is settled. As the Fermi level rises through the gap, the defect's charge goes from +1 to −1. (+1/−1) lies 0.30 eV above the valence-band top and 1.06 eV below the conduction-band bottom. It takes more than one electron at once, but there the charge 0 lies 0.09 eV higher, so near that a negative U isn't shown.", "Formation energy, not settled: 1.67 eV with the Fermi level in mid-gap (1.76 eV at the valence-band top and 0.99 eV at the conduction-band bottom), under the conditions of growth that favour the defect most, with a chemical potential, counted from the element at 0 K, of −0.16 eV for As, in equilibrium with elemental Ge, solid GeAsSe from the Materials Project and solid GeSe₂ from the Materials Project. These energies put the crystal 12 meV per atom above its competing phases of other formulas, which is within the functional's error, so it is taken as level with them, which narrows the chemical potentials' range or fixes them.", "At a charge of +1 the defect can capture an electron from the conduction-band bottom, which frees 0.97 eV. Its luminescence isn't settled, since its levels aren't, so these numbers are only for information. The atoms then rearrange, by 32.3 amu^½ Å in mass-weighted distance, and give 1.00 eV to phonons, which is more than that, so it gives off no light. Of that relaxation, 0.04 eV is the correction for the cell's size, mostly for the ions' polarisation beyond it. The motion and its forces are only those within the cell. An atom moves by 1.5 Å or more, even to the nearest copy of the final structure. By the forces that set off that motion, the phonons' mean energy is 7 meV, and so the Huang–Rhys factor is 140. The two states' parabolas cross 0.00 eV up, which is the classical barrier to capture without light. Any error in HSE06's gap passes into these energies. This capture is at the level (+1/0), 0.39 eV above the valence-band top and 0.97 eV below the conduction-band bottom. That isn't among the levels above, since the state at a charge of 0 misses being stable by 0.09 eV where it comes nearest. In that state, with one unpaired electron and 42% of the atoms' spin on two Se, two Ge and one As, it has 1 Se at 2.29 Å and 3 Ge at 2.51 to 2.58 Å, and one Se atom has moved 1.4 Å away from it.", "These further numbers aren't settled. Another state at a charge of −3 isn't counted, since a rearrangement reached the far half of the cell. If it is counted, then by r²SCAN+rVV10's own states, at +1, 0, −1, −2 and −3, the uncounted state at a charge of −3 misses being stable by 0.86 eV.", "The chemical potentials rest on energies at 0 K in r²SCAN+rVV10, by our DFT code, of the elements, the host and any competing phases, each relaxed within its symmetry and searched for lower magnetic states in small cells. Those phases were picked from lists of known and predicted crystals by earlier calculations and learned potentials' estimates, so one may have been missed. Unmeasured cells that seem to be only the host with a little of the guest weren't counted."], "on HSE06": ["The defect's levels aren't settled, since at a charge of −3 a rearrangement reached the far half of the cell. Started from the same rearrangement, the perfect supercell gains nothing that matters in PBEsol, so the rearrangement is the defect's own, and reaches too far for this cell. The study goes on without counting those runs of the defect, so none of the numbers below is settled.", "Our DFT code then relaxed the perfect cell and six of the defect's structures in HSE06, on the same lattice but without dispersion forces. The perfect cell's atoms moved by up to 0.01 Å, which gained 0.01 eV, and the defect's structures were given the same moves beforehand. The valence-band top and the gap of 1.37 eV are HSE06's by our DFT code for the crystal's own cell, whose atoms were relaxed likewise, but on a k-mesh and with its symmetry kept. That widened the gap by 0.01 eV.", "At each structure's end our DFT code searched for a lower electronic state, with the net spin free. The atoms were held in that search, so it can miss a state that is lower only once they have moved. For the states that count it found none more than 0.03 eV lower.", "As the Fermi level rises through the gap, the defect's charge goes from +1 to −1. (+1/−1) lies 0.35 eV above the valence-band top and 1.01 eV below the conduction-band bottom. It takes more than one electron at once, but there the charge 0 lies 0.02 eV higher, so near that a negative U isn't shown.", "Counting from the valence-band top, the study from r²SCAN+rVV10's energies, in HSE06's gap of 1.36 eV on r²SCAN's structure, has (+1/−1) at 0.30 eV.", "At a charge of −1, it has 1 Se at 2.30 Å and 3 Ge at 2.51 to 2.58 Å, and one Se atom has moved 1.4 Å away from it.", "The defect's own relaxation in HSE06 gained 0.03 eV at +1, 0.01 eV at 0, 0.02 eV at −1, 0.04 eV at −2 and 0.05 eV at −3.", "At a charge of +1 the defect can capture an electron from the conduction-band bottom, which frees 1.00 eV. Its luminescence isn't settled, since its levels aren't, so these numbers are only for information. The atoms then rearrange, by 32.3 amu^½ Å in mass-weighted distance, and give 1.01 eV to phonons, which is more than that, so it gives off no light. Of that relaxation, 0.04 eV is the correction for the cell's size, mostly for the ions' polarisation beyond it. The motion and its forces are only those within the cell. An atom moves by 1.5 Å or more, even to the nearest copy of the final structure. By the forces that set off that motion, the phonons' mean energy is 7 meV, and so the Huang–Rhys factor is 146. The two states' parabolas cross 0.00 eV up, which is the classical barrier to capture without light. Any error in HSE06's gap passes into these energies. This capture is at the level (+1/0), 0.37 eV above the valence-band top and 1.00 eV below the conduction-band bottom. That isn't among the levels above, since the state at a charge of 0 misses being stable by 0.02 eV where it comes nearest. In that state, with one unpaired electron and 42% of the atoms' spin on two Se, one As and two Ge, it has 1 Se at 2.29 Å and 3 Ge at 2.54 to 2.58 Å, and one Se atom has moved 1.4 Å away from it.", "These further numbers aren't settled. Another state at a charge of −3 isn't counted, since a rearrangement reached the far half of the cell before the hybrid's own relaxation. If it is counted, then by HSE06's own states, at +1, 0, −1, −2 and −3, the uncounted state at a charge of −3 misses being stable by 0.98 eV."], "on DD-RSH-CAM": ["The defect's levels aren't settled, since at a charge of −3 a rearrangement reached the far half of the cell. Started from the same rearrangement, the perfect supercell gains nothing that matters in PBEsol, so the rearrangement is the defect's own, and reaches too far for this cell. The study goes on without counting those runs of the defect, so none of the numbers below is settled.", "Our DFT code then relaxed the perfect cell and six of the defect's structures in DD-RSH-CAM, on the same lattice but without dispersion forces. The perfect cell's atoms moved by up to 0.01 Å, which gained 0.00 eV, and the defect's structures were given the same moves beforehand. The valence-band top and the gap of 1.31 eV are DD-RSH-CAM's by our DFT code for the crystal's own cell, whose atoms were relaxed likewise, but on a k-mesh and with its symmetry kept. That hardly changed the gap. DD-RSH-CAM's share of exact exchange falls from 100% at short range to 8% at long range, which is the inverse of the crystal's electronic permittivity, and is half way between at 0.4 Å.", "At each structure's end our DFT code searched for a lower electronic state, with the net spin free. The atoms were held in that search, so it can miss a state that is lower only once they have moved. For the states that count it found none more than 0.03 eV lower.", "As the Fermi level rises through the gap, the defect's charge goes from +1 to −1. (+1/−1) lies 0.38 eV above the valence-band top and 0.92 eV below the conduction-band bottom. It takes more than one electron at once, but there the charge 0 lies 0.01 eV higher, so near that a negative U isn't shown.", "Counting from the valence-band top, the study from r²SCAN+rVV10's energies, in HSE06's gap of 1.4 eV, has (+1/−1) at 0.30 eV. That puts (+1/−1) 1.06 eV below HSE06's conduction-band bottom.", "The defect's own relaxation in DD-RSH-CAM gained 0.03 eV at +1, 0.01 eV at 0, 0.02 eV at −1, 0.03 eV at −2 and 0.04 eV at −3.", "At a charge of +1 the defect can capture an electron from the conduction-band bottom, which frees 0.92 eV. Its luminescence isn't settled, since its levels aren't, so these numbers are only for information. The atoms then rearrange, by 32.4 amu^½ Å in mass-weighted distance, and give 0.94 eV to phonons, which is more than that, so it gives off no light. Of that relaxation, 0.04 eV is the correction for the cell's size, mostly for the ions' polarisation beyond it. The motion and its forces are only those within the cell. An atom moves by 1.5 Å or more, even to the nearest copy of the final structure. By the forces that set off that motion, the phonons' mean energy is 7 meV, and so the Huang–Rhys factor is 133. The two states' parabolas cross 0.00 eV up, which is the classical barrier to capture without light. Any error in DD-RSH-CAM's gap passes into these energies. This capture is at the level (+1/0), 0.39 eV above the valence-band top and 0.92 eV below the conduction-band bottom. That isn't among the levels above, since the state at a charge of 0 misses being stable by 0.01 eV where it comes nearest. In that state, with one unpaired electron and 44% of the atoms' spin on two Se, one As and three Ge, it has 1 Se at 2.30 Å and 3 Ge at 2.54 to 2.59 Å, and one Se atom has moved 1.4 Å away from it.", "These further numbers aren't settled. Another state at a charge of −3 isn't counted, since a rearrangement reached the far half of the cell before the hybrid's own relaxation. If it is counted, then by DD-RSH-CAM's own states, at +1, 0, −1, −2 and −3, the uncounted state at a charge of −3 misses being stable by 0.96 eV."]}, "run_times": ["HSE06 single point, with a search for lower states, in our DFT code, 2 runs (48 to 49 atoms): 141 to 215 s each on 8 vCPUs (AMD EPYC, Intel Xeon).", "HSE06 relaxation, with a search for lower states, in our DFT code, 7 runs (48 to 49 atoms): 84 to 501 s each on 8 vCPUs (AMD EPYC, Intel Xeon).", "HSE06 band edges of the host in our DFT code (8 atoms): 8 s on 16 vCPUs (AMD EPYC).", "HSE06 relaxation of the host's own cell in our DFT code (8 atoms): 38 s on 8 vCPUs (Intel Xeon).", "HSE06 band edges of the host in our DFT code (8 atoms): 20 s on 8 vCPUs (AMD EPYC).", "DD-RSH-CAM single point, with a search for lower states, in our DFT code, 2 runs (48 to 49 atoms): 209 to 219 s each on 8 vCPUs (AMD EPYC).", "DD-RSH-CAM relaxation, with a search for lower states, in our DFT code, 7 runs (48 to 49 atoms): 121 to 1,763 s each on 8 vCPUs (AMD EPYC, Intel Xeon).", "DD-RSH-CAM band edges of the host in our DFT code (8 atoms): 10 s on 16 vCPUs (AMD EPYC).", "DD-RSH-CAM relaxation of the host's own cell in our DFT code (8 atoms): 96 s on 8 vCPUs (Intel Xeon).", "DD-RSH-CAM band edges of the host in our DFT code (8 atoms): 53 s on 8 vCPUs (Intel Xeon)."]}